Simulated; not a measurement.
{"formula": "K2Al(CO3)(PO4)", "space_group": "P2_1/m", "property": "refractive index and optical absorption", "method": {"name": "r²SCAN by independent particles, moved to HSE06's gap, without excitons, local fields, phonons or spin–orbit coupling", "program": "dft", "known_error": "In our tests on 54 crystals with direct gaps over 1.2 eV, it missed the refractive index measured below the gap by 3% on average, while Abbe numbers were about a quarter too high, and absorption near the edge was often only half the measured."}, "notes": ["The onsets share the error of HSE06's gap. In our tests on 19 crystals other than halides to which it gave over 6 eV, HSE06 missed the measured gap, mostly an edge of absorption, by 0.65 eV on average, and was usually too narrow.", "The remaining notes are on the crystal's structure and ground state.", "The gap in r²SCAN is typically 20 to 30% too narrow, by our tests."], "values": {"refractive_index_at_long_wavelengths": 1.53, "electronic_permittivity": 2.33, "refractive_index_at_589_nm": 1.54, "refractive_index_at_589_nm_by_polarisation": {"along b": 1.5, "at 13° from a": 1.54, "at 11° from c": 1.57}, "birefringence_at_long_wavelengths": 0.065, "birefringence_at_589_nm": 0.068, "abbe_number": 80, "onset_of_direct_absorption_at_1_per_μm_eV": 7.94, "onset_above_band_gap_eV": 1.0, "onset_of_direct_absorption_at_10_per_μm_eV": 8.9, "direct_absorption_at_589_nm_per_μm": 0, "efficiency_of_an_ideal_solar_cell_0.5_μm_thick_by_direct_absorption_percent": 0.0}, "structure": {"cell": {"a": 5.405, "b": 6.541, "c": 9.537, "beta": 91.32}, "sites": [["K", "4f", 0.2521, 0.0287, 0.2587], ["Al", "2e", 0.2283, 0.25, 0.8586], ["C", "2e", 0.2594, 0.25, 0.6113], ["P", "2e", 0.7338, 0.25, 0.062], ["O", "2e", 0.0506, 0.25, 0.6771], ["O", "2e", 0.2825, 0.25, 0.4829], ["O", "2e", 0.4452, 0.25, 0.7029], ["O", "2e", 0.4656, 0.25, 1], ["O", "2e", 0.9241, 0.25, 0.9436], ["O", "4f", 0.2305, 0.556, 0.849]], "relaxed_in": "r²SCAN", "starting_structure": "a calculated one from the Materials Project"}, "ground_state": {"method": "r²SCAN", "program": "dft", "energy_above_hull_meV_per_atom": 41, "magnetic_order": "none"}, "notes_on_the_results": {"notes": ["Every transition is moved up by 1.17 eV, which makes the least direct gap 6.94 eV, as in HSE06. That is also its band gap.", "The transition across r²SCAN's least direct gap, at Γ, is forbidden or nearly so: its Kane energy 2|p|²/m is under 0.01 eV. The first transition at that point whose mean Kane energy is 1 eV or more lies 1.95 eV higher.", "Direct absorption that is under 1 per μm, but can still matter in a thick piece, begins at the least direct gap of 6.94 eV.", "Some polarisation reaches 1 per μm at 7.81 eV, and at 8.19 eV all of them do, a spread of 0.38 eV. The first polarisation lies along a and the last along b, 90° apart.", "Up to 14 eV, the mean ε₂, smoothed by 0.1 eV, has peaks of 3.3 at 9.2 eV and 2.0 at 12.6 eV."]}, "run_times": {"this_property": ["HSE06 single point with band energies (24 atoms, 18 k-points, bands at 6 k-points): 21 s on 16 vCPUs (Intel Xeon).", "r²SCAN single point with independent-particle optics (24 atoms, 48 k-points, 24-point k-mesh for the optics, 150 bands, k·p interpolation between the k-points): 65 s on 4 vCPUs (Intel Xeon).", "r²SCAN single point with independent-particle optics (24 atoms, 48 k-points, 1 k-point for the optics, 50 empty bands): 32 s on 4 vCPUs (Intel Xeon).", "Together these used 12 vCPU-minutes."]}}